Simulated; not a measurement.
{"formula": "BaRhInGe", "space_group": "P4/nmm", "property": "relaxed structure and formation energy", "method": {"name": "r²SCAN", "program": "dft", "known_error": "On alloys and other crystals with few anions or none in our tests, it missed measured formation enthalpies by 0.05 eV per atom and volumes by 1.5% on average. Its competing phases and elements may have used any of our builds. Put on one zero, their energies agreed within 0.13 meV per atom in nine of ten, but about one magnetic run in fifty ended in another state."}, "notes": ["A learned potential took the relaxation's first steps, and DFT finished it. No distortion of lower symmetry was looked for, except any that an order of spins or orbitals brings, so the crystal may be unstable against one.", "The hull is built from a list of measured and predicted phases of these elements, in the same method. Most of those were relaxed by a learned potential and then loosely by DFT, which in a few left the potential's cell as it was.", "In our tests the cohesive energies of 22 transition metals missed by 0.4 eV per atom on average, and a compound carries its elements' errors in proportion.", "The states at the Fermi level are averaged over about 0.1 eV.", "The formation energy is relative to bcc Ba, fcc Rh, tetragonal In and diamond Ge.", "Our list of phases has no other structure of this formula, so none was compared."], "values": {"formation_energy_eV_per_atom": -0.653, "energy_above_hull_meV_per_atom": 108, "cohesive_energy_eV_per_atom": 4.09, "band_gap_eV": 0.0, "states_at_fermi_level_per_eV_per_atom": 0.26, "unenhanced_sommerfeld_coefficient_mJ_per_K2_per_mol_of_atoms": 0.61, "density_g_per_cm3": 6.48, "volume_Å3_per_atom": 27.39, "magnetic_order": "none", "dimensions_of_bonding": 3, "is_polar": false, "nearest_neighbours_Å": {"Rh–Ge": 2.45, "In–In": 2.97, "Ba–Ge": 3.41}, "neighbours": {"Ba": "4 Ge at 3.41 Å, 4 Rh at 3.61 Å, 4 In at 3.89 Å and 4 Ba at 4.20 Å [1 more Ge at 4.19 Å]", "Rh": "4 Ge at 2.45 Å, 4 Rh at 2.97 Å and 4 Ba at 3.61 Å", "In": "4 In at 2.97 Å and 4 Ba at 3.89 Å", "Ge": "4 Rh at 2.45 Å and 4 Ba at 3.41 Å"}, "shortest_distances_of_other_pairs_Å": {"Ge–Ge": 3.89}, "lowest_mixture_of_other_formulas": [{"formula": "BaRh2Ge2", "space_group": "I4/mmm", "share_of_atoms": 0.625, "formation_energy_eV_per_atom": -0.824, "structure_is_from": "the Materials Project"}, {"formula": "BaIn2", "space_group": "Imma", "share_of_atoms": 0.375, "formation_energy_eV_per_atom": -0.655, "structure_is_from": "the Materials Project"}], "energy_above_that_mixture_meV_per_atom": 108}, "structure": {"origin_choice": 2, "cell": {"a": 4.203, "c": 12.403}, "sites": [["Ba", "2c", 0.25, 0.25, 0.2364], ["Rh", "2a", 0.75, 0.25, 0], ["In", "2b", 0.75, 0.25, 0.5], ["Ge", "2c", 0.25, 0.25, 0.8986]], "relaxed_in": "r²SCAN", "before_relaxation": {"source": "a calculated one from the Alexandria database", "space_group": "P4/nmm", "origin_choice": 2, "cell": {"a": 4.248, "c": 12.375}, "sites": [["Ba", "2c", 0.25, 0.25, 0.2358], ["Rh", "2a", 0.75, 0.25, 0], ["In", "2b", 0.75, 0.25, 0.5], ["Ge", "2c", 0.25, 0.25, 0.8967]]}}, "notes_on_the_results": {"notes": ["No moments survive from a start with parallel spins.", "Its electrons could fill whole bands, but these overlap the next by at least 1.60 eV."]}, "run_times": {"relaxation_and_ground_state": ["The learned potential PET-MAD, first guess at the structure, which DFT may not use (8 atoms): 16 s on 4 vCPUs (AMD EPYC).", "r²SCAN single point, 4 runs (8 atoms): from 6 s (144 k-points, light settings) to 16 s (392 k-points) on 4 vCPUs, summing to 48 s.", "r²SCAN relaxation (8 atoms, 243 k-points, 5 steps): 8 s on 16 vCPUs (AMD EPYC).", "r²SCAN single point with band energies (8 atoms, 196 k-points, bands at 121 k-points): 8 s on 16 vCPUs (AMD EPYC).", "Together these used 8.5 vCPU-minutes."]}}